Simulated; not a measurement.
{"formula": "C5H5N9O6", "space_group": "P-1", "property": "effective masses", "method": {"name": "r²SCAN+rVV10 without spin–orbit coupling or phonons, as the bare bands' conductivity masses, averaged over each edge's carriers at 300 K", "program": "The DFT code and BoltzTraP2 26.3.1"}, "notes": ["A carrier's mass is the harmonic mean over directions.", "The distance to the next band is the least at one k-point, among the states within 0.1 eV of the edge.", "A density-of-states mass gives the effective density of states at 300 K, and can lie under the conductivity mass where a band isn't parabolic.", "Values are capped at 50 mₑ. A heavier mass is only rough, and the interpolation's noise can make it far too light.", "Coordinates of k are in the reciprocal axes of the conventional cell.", "The remaining notes are on the crystal's structure and ground state.", "In a crystal of molecules, the gap in r²SCAN+rVV10 was typically 35 to 45% narrower than by G₀W₀ in our tests."], "values": {"electron_mass_mₑ": 5.6, "electron_masses_by_direction_mₑ": {"at 13° from [111]": 3.5, "at 29° from [11−1]": 7.7, "at 25° from [1−10]": 8.6}, "electron_density_of_states_mass_mₑ": 4.9, "effective_density_of_conduction_states_at_300_K_per_cm3": 2.7e+20, "conduction_bottom_at": "zone-boundary point k = (−0.5, 0.5, 0.5)", "distance_to_the_next_conduction_band_eV": 0.08, "hole_mass_mₑ": 6.0, "hole_masses_by_direction_mₑ": {"at 5° from [01−1]": 2.2, "at 33° from [111]": 26, "at 27° from [1−1−1]": "over 50"}, "hole_density_of_states_mass_mₑ": 11, "effective_density_of_valence_states_at_300_K_per_cm3": 9.7e+20, "valence_top_at": "near k = (0.46, 0.29, −0.29)", "distance_to_the_next_valence_band_eV": 0.01}, "structure": {"cell": {"a": 5.214, "b": 8.981, "c": 12.194, "alpha": 109.22, "beta": 99.37, "gamma": 102.85}, "sites": [["C", "2i", 0.0464, 0.4201, 0.1898], ["C", "2i", 0.0592, 0.704, 0.7709], ["C", "2i", 0.1151, 0.2133, 0.4796], ["C", "2i", 0.3166, 0.1725, 0.4231], ["C", "2i", 0.3207, 0.7757, 0.8472], ["H", "2i", 0.0253, 0.8337, 0.0939], ["H", "2i", 0.1069, 0.3598, 0.911], ["H", "2i", 0.1664, 0.1985, 0.8134], ["H", "2i", 0.3133, 0.2608, 0.9601], ["H", "2i", 0.4819, 0.1277, 0.4496], ["O", "2i", 0.1123, 0.7566, 0.3728], ["O", "2i", 0.2084, 0.1255, 0.631], ["O", "2i", 0.2624, 0.0336, 0.066], ["O", "2i", 0.3746, 0.6141, 0.1678], ["O", "2i", 0.4435, 0.0085, 0.8085], ["O", "2i", 0.4773, 0.5243, 0.3096], ["N", "2i", 0.0475, 0.7331, 0.5838], ["N", "2i", 0.0575, 0.257, 0.3237], ["N", "2i", 0.0666, 0.1944, 0.5865], ["N", "2i", 0.1378, 0.2458, 0.8977], ["N", "2i", 0.1403, 0.5764, 0.8988], ["N", "2i", 0.2758, 0.2016, 0.3233], ["N", "2i", 0.3175, 0.5282, 0.2255], ["N", "2i", 0.3664, 0.6963, 0.9213], ["N", "2i", 0.4873, 0.0743, 0.1366]], "relaxed_in": "r²SCAN+rVV10", "starting_structure": "a measured one from the Crystallography Open Database"}, "ground_state": {"method": "r²SCAN+rVV10", "program": "dft", "energy_above_hull_meV_per_atom": 607, "magnetic_order": "none"}, "notes_on_the_results": {"notes": ["Holes, whose edge lies at a point near k = (0.46, 0.29, −0.29): 2.23 mₑ at 5° from [01−1], 26.4 at 33° from [111] and 61 at 27° from [1−1−1], with a harmonic mean of 5.97. Their density-of-states mass, with all bands and valleys, is 11.4 mₑ. At the edge's own wavevector, the next band lies 0.16 eV lower. Among the states within 0.1 eV of the edge, that vertical distance falls to about 0.01 eV."], "on_the_method": {"known_error": "We have no test on crystals of molecules or on bands as narrow as its electrons' and holes', whose masses depend strongly on the functional, and whose real carriers often hop as small polarons."}}, "run_times": {"this_property": ["r²SCAN+rVV10 single point with band energies, 6 runs (50 atoms, 24 k-points): from 11 s (bands at 1 k-point) to 75 s (bands at 308 k-points) on 16 vCPUs, summing to 4.6 min.", "BoltzTraP2, band interpolation and Boltzmann transport (50 atoms, 9 bands, 516 irreducible k-points): 11 s on 4 vCPUs (AMD EPYC).", "Together these used 74 vCPU-minutes."]}}